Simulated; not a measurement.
{"material": "amorphous B₄₀Si₂₄Al₂₃Ti₁₃ oxide", "family": "silicate glasses and oxynitrides", "design": {"base": "B", "second": "Al", "second_percent": 23, "third": "Si", "third_percent": 24, "fourth": "Ti", "fourth_percent": 13, "nitrogen": 0}, "nominal_atomic_percent": {"Al": 8.57, "B": 14.9, "O": 62.76, "Si": 8.94, "Ti": 4.84}, "method": "One cell of this glass, which learned potentials quenched from the melt and DFT then relaxed. One cell's values scatter about the glass's. Springs kept the hot anions from pairing. So fast a quench leaves more disorder than a real glass has, and the composition may really crystallise or unmix. VASP then calculated the cells in r²SCAN+rVV10 at one k-point, without spin. A cell counts as relaxed if no force is over 0.15 eV/Å. A learned potential proposes how the ions follow a strain or a field, and directions in which it slides are pinned. That can leave one cell's modulus a fifth too high. The moduli are Voigt's averages, an upper bound. Neighbours are counted within 1.32 times the cation's usual distance to its three nearest anions, and their means are over the cations. The mean bond length averages each kind of bond's median. The formation energy is from the elements' crystals and molecules, whose runs had their own cutoff and k-meshes, with no correction. The electrons' responses are plain r²SCAN's. The spectrum is of independent electrons on a finer mesh, with the empty bands raised by HSE06's shift. Tauc's line is fitted where α is 30,000 to 100,000 per cm, and no gap is given where it ends well below the cells' lowest transitions. The index is at 633 nm, from ε∞ in a finite field, with that spectrum's dispersion.", "check_against_measurements": {"summary": "Against measurements on dense films and bulk glasses of oxides and oxynitrides, this method's mean error, and its root-mean-square error in a change, were: density 1% low and 5% (45 cases); Young's modulus 18% low and 21% (29 cases); index 1% high and 3% (34 cases); dielectric constant κ 3% low and 37% (76 cases); Tauc gap 13% low and 23% (31 cases, and 1 with no value). Over amorphous materials of all sorts, they were 1% high and 2% for 50 bond lengths, and 1% high and 13% for 53 coordination numbers. No formation energy or thermal conductivity was compared.", "properties": {"density": {"bar": "met", "least_change_taken_as_resolved": "12%"}, "Young's modulus": {"bar": "missed, with an error in a change of 21% (23% among films), against a bar of 11% and 64% for predicting no change", "least_change_taken_as_resolved": "26%"}, "refractive index": {"bar": "missed, with an error in a change of 4.1% among films, against a bar of 3.5% and 19% for predicting no change", "least_change_taken_as_resolved": "7%"}, "dielectric constant κ": {"bar": "missed, with an error in a change of 37% (45% among films), against a bar of 15% and 90% for predicting no change", "least_change_taken_as_resolved": "57%"}, "Tauc gap": {"bar": "missed, with an error in a change of 23%, against a bar of 9% and 39% for predicting no change", "least_change_taken_as_resolved": "26%"}, "mean bond length": {"bar": "missed, with an error in a change of 2.7% among films, against a bar of 2% and 22% for predicting no change", "least_change_taken_as_resolved": "4%"}, "mean coordination number": {"bar": "missed, with an error in a change of 13% (15% among films), against a bar of 10% and 69% for predicting no change", "least_change_taken_as_resolved": "17%"}}}, "atoms_in_the_cell": {"Al": 9, "B": 15, "O": 64, "Si": 9, "Ti": 5}, "density_g_per_cm3": 2.507, "youngs_modulus_gpa": 68.0, "mean_coordination": 3.763, "mean_bond_length_angstrom": 1.627, "formation_energy_ev_per_atom": -2.857, "bulk_modulus_gpa": 46.285, "shear_modulus_gpa": 27.088, "failures": [], "structure_from_the_learned_potential": {"cubic_cell_side_angstrom": 10.824, "positions_angstrom": {"Al": [[2.747, 10.753, 3.523], [8.053, 5.741, 3.288], [1.02, 2.24, 8.558], [2.425, 2.3, 5.682], [4.257, 10.442, 5.677], [5.087, 0.049, 8.223], [6.964, 5.516, 0.742], [9.964, 4.328, 1.308], [6.276, 5.13, 5.8]], "B": [[9.254, 2.69, 7.065], [10.11, 9.372, 6.127], [6.172, 3.05, 0.692], [4.135, 1.983, 9.542], [8.289, 3.569, 4.961], [9.548, 6.907, 0.731], [2.667, 3.736, 10.227], [9.471, 9.369, 0.174], [8.681, 8.018, 4.421], [10.043, 6.942, 8.318], [6.588, 9.139, 5.099], [7.894, 6.016, 7.817], [6.638, 0.606, 1.204], [1.501, 10.516, 9.797], [5.274, 5.901, 3.257]], "O": [[10.545, 5.745, 8.728], [9.738, 10.585, 0.68], [5.474, 6.129, 10.815], [3.405, 2.601, 10.512], [8.202, 4.78, 8.314], [8.725, 7.081, 7.945], [10.011, 8.231, 0.767], [1.86, 9.677, 8.761], [0.225, 9.469, 2.904], [10.504, 6.104, 1.374], [3.356, 0.953, 4.82], [5.206, 3.51, 1.584], [4.796, 2.765, 8.606], [1.673, 10.042, 0.289], [2.171, 7.06, 9.434], [8.348, 6.564, 0.281], [6.254, 8.452, 9.318], [1.951, 7.857, 1.707], [0.577, 9.606, 5.839], [10.82, 8.027, 8.226], [1.164, 7.424, 4.31], [6.467, 6.064, 2.535], [0.933, 0.895, 9.651], [1.661, 3.698, 9.372], [4.474, 6.826, 8.303], [9.173, 7.096, 3.505], [3.459, 10.012, 2.163], [1.639, 1.729, 7.076], [7.778, 2.702, 4.073], [4.481, 9.498, 7.288], [1.354, 3.013, 4.52], [7.393, 8.407, 4.232], [2.746, 3.418, 2.333], [4.145, 0.635, 9.505], [3.112, 4.859, 0.187], [6.909, 9.109, 6.477], [1.539, 1.078, 2.764], [7.77, 0.323, 5.083], [6.954, 3.896, 0.055], [5.479, 9.724, 4.668], [8.385, 1.737, 7.386], [7.85, 4.916, 4.862], [4.117, 5.661, 2.561], [6.731, 6.278, 7.091], [9.27, 3.35, 5.881], [6.955, 0.669, 2.539], [9.487, 0.896, 3.203], [2.159, 7.816, 6.832], [6.824, 10.779, 8.673], [9.764, 3.909, 10.48], [6.704, 10.217, 0.539], [10.196, 3.117, 8.061], [9.461, 8.384, 5.447], [9.474, 10.165, 7.036], [6.257, 3.555, 6.485], [5.192, 1.037, 6.736], [0.15, 3.166, 2.084], [3.92, 8.407, 0.083], [3.746, 3.301, 6.186], [8.656, 9.24, 9.922], [5.318, 5.916, 4.61], [6.282, 1.685, 0.484], [2.876, 9.413, 4.81], [8.454, 4.612, 2.089]], "Si": [[4.984, 2.714, 6.976], [2.821, 9.104, 1.016], [1.637, 8.109, 8.37], [3.837, 4.354, 1.643], [1.697, 8.485, 5.439], [1.422, 2.769, 2.963], [7.116, 9.703, 9.897], [9.663, 4.417, 9.008], [7.967, 1.129, 3.7]], "Ti": [[0.47, 7.637, 2.628], [5.64, 7.978, 7.71], [7.87, 0.047, 6.883], [3.956, 6.742, 10.114], [10.737, 0.204, 2.138]]}}, "structure_relaxed_by_dft": {"cubic_cell_side_angstrom": 10.837, "positions_angstrom": {"Al": [[2.811, 10.735, 3.525], [8.182, 5.657, 3.303], [0.941, 2.246, 8.549], [2.325, 2.285, 5.671], [4.245, 10.495, 5.73], [5.103, 0.08, 8.265], [6.855, 5.677, 0.652], [10.124, 4.294, 1.341], [6.258, 5.146, 5.804]], "B": [[9.233, 2.694, 7.062], [10.115, 9.381, 6.122], [6.322, 3.095, 0.714], [4.06, 1.964, 9.615], [8.307, 3.572, 4.978], [9.577, 6.907, 0.783], [2.578, 3.703, 10.257], [9.489, 9.384, 0.204], [8.651, 8.046, 4.392], [10.001, 6.958, 8.28], [6.577, 9.193, 5.083], [7.838, 6.038, 7.843], [6.768, 0.621, 1.192], [1.475, 10.539, 9.807], [5.36, 5.862, 3.205]], "O": [[10.509, 5.745, 8.64], [9.752, 10.603, 0.708], [5.381, 6.147, 10.741], [3.278, 2.546, 10.568], [8.148, 4.809, 8.364], [8.668, 7.109, 7.966], [10.022, 8.241, 0.8], [1.825, 9.677, 8.78], [0.223, 9.512, 2.889], [10.562, 6.117, 1.379], [3.317, 0.954, 4.85], [5.212, 3.46, 1.452], [4.67, 2.787, 8.666], [1.669, 10.085, 0.296], [2.07, 7.046, 9.42], [8.353, 6.553, 0.406], [6.287, 8.45, 9.325], [1.945, 7.866, 1.674], [0.572, 9.613, 5.816], [10.783, 8.043, 8.182], [1.163, 7.443, 4.294], [6.592, 5.93, 2.49], [0.904, 0.903, 9.647], [1.617, 3.693, 9.349], [4.408, 6.904, 8.302], [9.164, 7.127, 3.484], [3.498, 9.97, 2.161], [1.484, 1.731, 7.039], [7.721, 2.633, 4.211], [4.483, 9.546, 7.325], [1.29, 2.96, 4.447], [7.352, 8.427, 4.214], [2.903, 3.409, 2.465], [4.185, 0.62, 9.589], [3.05, 4.822, 0.201], [6.889, 9.122, 6.473], [1.643, 1.028, 2.729], [7.883, 0.206, 5.051], [7.132, 4.02, 0.224], [5.475, 9.828, 4.691], [8.342, 1.738, 7.316], [7.818, 4.907, 4.9], [4.219, 5.668, 2.464], [6.675, 6.296, 7.111], [9.302, 3.392, 5.903], [7.082, 0.64, 2.529], [9.589, 1.008, 3.209], [2.142, 7.827, 6.829], [6.848, 10.783, 8.667], [9.781, 4.013, 10.517], [6.724, 10.247, 0.513], [10.118, 3.096, 8.123], [9.429, 8.438, 5.418], [9.502, 10.151, 7.083], [6.137, 3.612, 6.554], [5.12, 1.083, 6.792], [0.412, 3.062, 1.815], [3.864, 8.428, 10.833], [3.615, 3.296, 6.236], [8.686, 9.244, 9.949], [5.357, 5.918, 4.553], [6.525, 1.745, 0.485], [2.897, 9.416, 4.821], [8.912, 4.374, 2.519]], "Si": [[4.873, 2.755, 7.03], [2.809, 9.119, 1.002], [1.58, 8.128, 8.347], [3.875, 4.33, 1.605], [1.7, 8.497, 5.425], [1.527, 2.711, 2.902], [7.149, 9.711, 9.893], [9.63, 4.438, 9.026], [8.05, 1.118, 3.722]], "Ti": [[0.465, 7.674, 2.62], [5.626, 8.014, 7.719], [7.909, 0.016, 6.877], [3.823, 6.759, 10.078], [10.793, 0.252, 2.124]]}}, "run_times": ["melt and quench on the learned potential PET-MAD-S 1.6 (with VASP's single points, to correct its pressure), 6 runs (102 atoms): 3,204 to 7,230 s each on 4 vCPUs (AMD EPYC, Intel Xeon).", "r²SCAN+rVV10 relaxation in VASP, 6 runs (102 atoms): 280 to 1,115 s each on 16 vCPUs (AMD EPYC, Intel Xeon).", "r²SCAN response to a field in VASP, 4 runs (102 atoms): 930 to 2,003 s each on 16 vCPUs (AMD EPYC, Intel Xeon).", "r²SCAN response to a field in VASP (again, by damped steps, as the Born charges had missed their sum rule), 3 runs (102 atoms): 2,031 to 2,158 s each on 16 vCPUs (AMD EPYC).", "r²SCAN+rVV10 force constants in VASP, 4 runs (102 atoms): 537 to 1,519 s each on 16 vCPUs (AMD EPYC, Intel Xeon).", "r²SCAN+rVV10 elastic constants in VASP, 6 runs (102 atoms): 809 to 1,498 s each on 16 vCPUs (AMD EPYC, Intel Xeon).", "HSE06 levels in VASP, 4 runs (102 atoms): 184 to 248 s each on 16 vCPUs (AMD EPYC, Intel Xeon).", "r²SCAN optical spectrum in VASP, 4 runs (102 atoms): 526 to 724 s each on 16 vCPUs (AMD EPYC, Intel Xeon)."]}